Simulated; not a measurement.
{"material": "amorphous Nb₀.₇Mg₀.₃O₂.₀₅ on 4H-SiC", "family": "amorphous insulators on GaN and silicon carbide", "design": {"channel": "4H-SiC", "host": "Nb", "guest": "Mg", "share": 0.3, "nitrogen": 0}, "what": "one periodic stack of amorphous Nb₀.₇Mg₀.₃O₂.₀₅ and 4H-SiC(0001), with two interfaces", "formula": "Mg9Nb22C120H24O76Si120", "method": "Quenched from the melt with the learned potential PET-MAD, and partly relaxed in r²SCAN with the channel's inner planes held. The barriers use this stack's line-up, HSE06 edges for the channel, and dielectric-dependent PBE0 edges for the vibrating glass. The channel is two mirrored halves, whose backs are capped with hydrogen and face each other across a gap.", "check_against_measurements": {"summary": "Barriers for holes were compared with 18 photoemission values from three groups, mostly of simple oxides on GaN. A change of insulator within one group's values was 0.63 eV off, against 1.03 eV for predicting no change, but among the metal oxides alone it was hardly better than predicting no change. Barriers for electrons failed the same check (1.6 eV off, no better than no change), and oxynitrides, the interface's own dipole and the other properties are unchecked.", "properties": {"barrier for holes": {"bar": "missed, with an error in a change of 0.63 eV, where 0.5 was allowed and predicting no change gives 1.03", "least_change_taken_as_resolved": "0.65 eV"}}, "failed": {"barrier for electrons": "an error in a change of 1.63 eV, against a bar of 0.50 and 1.60 for predicting no change"}}, "known_limit": "Against 12 measured cases on GaN and SiC, ten of this method's conduction edges were within about 0.8 eV, as often high as low. MgO's was about 3 eV too low, and that of an oxide of Al and Ti 1.5 eV too high. So a change in the barrier for electrons between insulators was no better than predicting none.", "caveats": ["By our own rule, a cell is partly crystallised if its cations' strongest Bragg peak is over half a perfect crystal's. Glassy ones have 0.15 to 0.4 of it, and some lie between.", "The hybrid's gaps of these glasses can miss those of real films by about 2 eV either way. Silica's is 9.9 eV against a measured 8.9 (Afanas'ev and Stesmans, 2000), and MgO's barriers on GaN are 2.3 eV for holes and 0.1 for electrons, against a measured 1.2 and 2.8 (Supardan and colleagues, 2019)."], "quench_ps": 14.1, "partly_crystallised": false, "strongest_bragg_peak_of_the_cations": 0.473, "barriers_ev": {"electrons": -0.333, "holes": 2.741}, "r2scan_gap_at_one_k_point_ev": 1.851, "largest_force_left_ev_angstrom": 0.106, "structure_from_learned_potential": {"lattice_angstrom": [[9.228, 5.328, 0.0], [-9.228, 5.328, 0.0], [0.0, 0.0, 46.69]], "sites_fractional": [["Si", 0.0027, 0.5033, 0.5866], ["Si", 0.1673, 0.8324, 0.586], ["Si", 0.9987, 0.0058, 0.5871], ["Si", 0.1727, 0.338, 0.5866], ["Si", 0.3349, 0.668, 0.5866], ["Si", 0.3328, 0.1655, 0.5865], ["Si", 0.5031, 0.5031, 0.5872], ["Si", 0.6689, 0.836, 0.5871], ["Si", 0.4996, 0.0022, 0.5872], ["Si", 0.6679, 0.3334, 0.5894], ["Si", 0.8317, 0.6674, 0.5869], ["Si", 0.8339, 0.1685, 0.5867], ["C", 0.1688, 0.6677, 0.5726], ["C", 0.3333, 0.9999, 0.5729], ["C", 0.168, 0.169, 0.5735], ["C", 0.3374, 0.5034, 0.573], ["C", 0.5012, 0.8356, 0.574], ["C", 0.5009, 0.3346, 0.5746], ["C", 0.6671, 0.6687, 0.5732], ["C", 0.8326, 0.0018, 0.5728], ["C", 0.6668, 0.1677, 0.5737], ["C", 0.8339, 0.5012, 0.5742], ["C", 0.0002, 0.8361, 0.5745], ["C", 0.0026, 0.3353, 0.5741], ["Si", 0.1671, 0.6668, 0.5327], ["Si", 0.3335, 1.0, 0.5329], ["Si", 0.1668, 0.1671, 0.5331], ["Si", 0.3342, 0.5007, 0.5329], ["Si", 0.5003, 0.8339, 0.5333], ["Si", 0.5003, 0.3336, 0.5337], ["Si", 0.6664, 0.6669, 0.533], ["Si", 0.8328, 0.0001, 0.5329], ["Si", 0.6665, 0.1668, 0.5334], ["Si", 0.833, 0.4998, 0.5336], ["Si", 0.9998, 0.8338, 0.5334], ["Si", 0.0004, 0.3336, 0.5333], ["C", 0.1667, 0.5, 0.5196], ["C", 0.3333, 0.8333, 0.5196], ["C", 0.1667, 1.0, 0.5196], ["C", 0.3333, 0.3333, 0.5196], ["C", 0.5, 0.6667, 0.5196], ["C", 0.5, 0.1667, 0.5196], ["C", 0.6667, 0.5, 0.5196], ["C", 0.8333, 0.8333, 0.5196], ["C", 0.6667, 1.0, 0.5196], ["C", 0.8333, 0.3333, 0.5196], ["C", 0.0, 0.6667, 0.5196], ["C", 0.0, 0.1667, 0.5196], ["Si", 0.1667, 0.5, 0.4791], ["Si", 0.3333, 0.8333, 0.4791], ["Si", 0.1667, 1.0, 0.4791], ["Si", 0.3333, 0.3333, 0.4791], ["Si", 0.5, 0.6667, 0.4791], ["Si", 0.5, 0.1667, 0.4791], ["Si", 0.6667, 0.5, 0.4791], ["Si", 0.8333, 0.8333, 0.4791], ["Si", 0.6667, 1.0, 0.4791], ["Si", 0.8333, 0.3333, 0.4791], ["Si", 0.0, 0.6667, 0.4791], ["Si", 0.0, 0.1667, 0.4791], ["C", 0.1667, 0.6667, 0.4656], ["C", 0.3333, 0.0, 0.4656], ["C", 0.1667, 0.1667, 0.4656], ["C", 0.3333, 0.5, 0.4656], ["C", 0.5, 0.8333, 0.4656], ["C", 0.5, 0.3333, 0.4656], ["C", 0.6667, 0.6667, 0.4656], ["C", 0.8333, 0.0, 0.4656], ["C", 0.6667, 0.1667, 0.4656], ["C", 0.8333, 0.5, 0.4656], ["C", 0.0, 0.8333, 0.4656], ["C", 0.0, 0.3333, 0.4656], ["Si", 0.1667, 0.6667, 0.4251], ["Si", 0.3333, 0.0, 0.4251], ["Si", 0.1667, 0.1667, 0.4251], ["Si", 0.3333, 0.5, 0.4251], ["Si", 0.5, 0.8333, 0.4251], ["Si", 0.5, 0.3333, 0.4251], ["Si", 0.6667, 0.6667, 0.4251], ["Si", 0.8333, 0.0, 0.4251], ["Si", 0.6667, 0.1667, 0.4251], ["Si", 0.8333, 0.5, 0.4251], ["Si", 0.0, 0.8333, 0.4251], ["Si", 0.0, 0.3333, 0.4251], ["C", 1.0, 0.5, 0.4118], ["C", 0.1667, 0.8333, 0.4118], ["C", 0.0, 0.0, 0.4118], ["C", 0.1667, 0.3333, 0.4118], ["C", 0.3333, 0.6667, 0.4118], ["C", 0.3333, 0.1667, 0.4118], ["C", 0.5, 0.5, 0.4118], ["C", 0.6667, 0.8333, 0.4118], ["C", 0.5, 1.0, 0.4118], ["C", 0.6667, 0.3333, 0.4118], ["C", 0.8333, 0.6667, 0.4118], ["C", 0.8333, 0.1667, 0.4118], ["Si", 1.0, 0.5, 0.3712], ["Si", 0.1667, 0.8333, 0.3712], ["Si", 0.0, 0.0, 0.3712], ["Si", 0.1667, 0.3333, 0.3712], ["Si", 0.3333, 0.6667, 0.3712], ["Si", 0.3333, 0.1667, 0.3712], ["Si", 0.5, 0.5, 0.3712], ["Si", 0.6667, 0.8333, 0.3712], ["Si", 0.5, 1.0, 0.3712], ["Si", 0.6667, 0.3333, 0.3712], ["Si", 0.8333, 0.6667, 0.3712], ["Si", 0.8333, 0.1667, 0.3712], ["C", 0.1667, 0.6667, 0.3577], ["C", 0.3333, 0.0, 0.3577], ["C", 0.1667, 0.1667, 0.3577], ["C", 0.3333, 0.5, 0.3577], ["C", 0.5, 0.8333, 0.3577], ["C", 0.5, 0.3333, 0.3577], ["C", 0.6667, 0.6667, 0.3577], ["C", 0.8333, 0.0, 0.3577], ["C", 0.6667, 0.1667, 0.3577], ["C", 0.8333, 0.5, 0.3577], ["C", 0.0, 0.8333, 0.3577], ["C", 0.0, 0.3333, 0.3577], ["H", 0.1667, 0.6667, 0.3348], ["H", 0.3333, 0.0, 0.3348], ["H", 0.1667, 0.1667, 0.3348], ["H", 0.3333, 0.5, 0.3348], ["H", 0.5, 0.8333, 0.3348], ["H", 0.5, 0.3333, 0.3348], ["H", 0.6667, 0.6667, 0.3348], ["H", 0.8333, 0.0, 0.3348], ["H", 0.6667, 0.1667, 0.3348], ["H", 0.8333, 0.5, 0.3348], ["H", 0.0, 0.8333, 0.3348], ["H", 0.0, 0.3333, 0.3348], ["Si", 0.0018, 0.5018, 0.9984], ["Si", 0.1668, 0.8349, 0.9989], ["Si", 0.0007, 0.0012, 0.9987], ["Si", 0.1673, 0.3379, 0.0002], ["Si", 0.3352, 0.6696, 0.0014], ["Si", 0.3336, 0.1681, 0.0003], ["Si", 0.4984, 0.4982, 0.0008], ["Si", 0.6663, 0.8371, 0.9988], ["Si", 0.4988, 0.9986, 0.0001], ["Si", 0.6658, 0.3326, 0.0013], ["Si", 0.8326, 0.6679, 0.9973], ["Si", 0.8372, 0.1677, 0.9982], ["C", 0.1671, 0.6686, 0.0131], ["C", 0.3332, 0.0012, 0.0132], ["C", 0.167, 0.1691, 0.0128], ["C", 0.3343, 0.5021, 0.0142], ["C", 0.501, 0.8348, 0.0141], ["C", 0.4994, 0.3331, 0.0144], ["C", 0.6665, 0.6682, 0.012], ["C", 0.8343, 0.0007, 0.0128], ["C", 0.668, 0.1658, 0.0126], ["C", 0.8339, 0.5019, 0.0122], ["C", 0.9991, 0.8332, 0.0124], ["C", 0.9998, 0.3351, 0.0132], ["Si", 0.1664, 0.667, 0.0536], ["Si", 0.3331, 0.0, 0.0537], ["Si", 0.1664, 0.1669, 0.0536], ["Si", 0.3334, 0.5003, 0.0542], ["Si", 0.5004, 0.8337, 0.0541], ["Si", 0.4997, 0.3331, 0.0543], ["Si", 0.6672, 0.6674, 0.0532], ["Si", 0.8336, 0.0001, 0.0533], ["Si", 0.6672, 0.1663, 0.0535], ["Si", 0.8339, 0.501, 0.0533], ["Si", 0.9994, 0.8329, 0.0531], ["Si", 0.9997, 0.3335, 0.0535], ["C", 0.1667, 0.5, 0.0673], ["C", 0.3333, 0.8333, 0.0673], ["C", 0.1667, 1.0, 0.0673], ["C", 0.3333, 0.3333, 0.0673], ["C", 0.5, 0.6667, 0.0673], ["C", 0.5, 0.1667, 0.0673], ["C", 0.6667, 0.5, 0.0673], ["C", 0.8333, 0.8333, 0.0673], ["C", 0.6667, 1.0, 0.0673], ["C", 0.8333, 0.3333, 0.0673], ["C", 0.0, 0.6667, 0.0673], ["C", 0.0, 0.1667, 0.0673], ["Si", 0.1667, 0.5, 0.1079], ["Si", 0.3333, 0.8333, 0.1079], ["Si", 0.1667, 1.0, 0.1079], ["Si", 0.3333, 0.3333, 0.1079], ["Si", 0.5, 0.6667, 0.1079], ["Si", 0.5, 0.1667, 0.1079], ["Si", 0.6667, 0.5, 0.1079], ["Si", 0.8333, 0.8333, 0.1079], ["Si", 0.6667, 1.0, 0.1079], ["Si", 0.8333, 0.3333, 0.1079], ["Si", 0.0, 0.6667, 0.1079], ["Si", 0.0, 0.1667, 0.1079], ["C", 0.1667, 0.6667, 0.1214], ["C", 0.3333, 0.0, 0.1214], ["C", 0.1667, 0.1667, 0.1214], ["C", 0.3333, 0.5, 0.1214], ["C", 0.5, 0.8333, 0.1214], ["C", 0.5, 0.3333, 0.1214], ["C", 0.6667, 0.6667, 0.1214], ["C", 0.8333, 0.0, 0.1214], ["C", 0.6667, 0.1667, 0.1214], ["C", 0.8333, 0.5, 0.1214], ["C", 0.0, 0.8333, 0.1214], ["C", 0.0, 0.3333, 0.1214], ["Si", 0.1667, 0.6667, 0.1618], ["Si", 0.3333, 0.0, 0.1618], ["Si", 0.1667, 0.1667, 0.1618], ["Si", 0.3333, 0.5, 0.1618], ["Si", 0.5, 0.8333, 0.1618], ["Si", 0.5, 0.3333, 0.1618], ["Si", 0.6667, 0.6667, 0.1618], ["Si", 0.8333, 0.0, 0.1618], ["Si", 0.6667, 0.1667, 0.1618], ["Si", 0.8333, 0.5, 0.1618], ["Si", 0.0, 0.8333, 0.1618], ["Si", 0.0, 0.3333, 0.1618], ["C", 1.0, 0.5, 0.1751], ["C", 0.1667, 0.8333, 0.1751], ["C", 0.0, 0.0, 0.1751], ["C", 0.1667, 0.3333, 0.1751], ["C", 0.3333, 0.6667, 0.1751], ["C", 0.3333, 0.1667, 0.1751], ["C", 0.5, 0.5, 0.1751], ["C", 0.6667, 0.8333, 0.1751], ["C", 0.5, 1.0, 0.1751], ["C", 0.6667, 0.3333, 0.1751], ["C", 0.8333, 0.6667, 0.1751], ["C", 0.8333, 0.1667, 0.1751], ["Si", 1.0, 0.5, 0.2157], ["Si", 0.1667, 0.8333, 0.2157], ["Si", 0.0, 0.0, 0.2157], ["Si", 0.1667, 0.3333, 0.2157], ["Si", 0.3333, 0.6667, 0.2157], ["Si", 0.3333, 0.1667, 0.2157], ["Si", 0.5, 0.5, 0.2157], ["Si", 0.6667, 0.8333, 0.2157], ["Si", 0.5, 1.0, 0.2157], ["Si", 0.6667, 0.3333, 0.2157], ["Si", 0.8333, 0.6667, 0.2157], ["Si", 0.8333, 0.1667, 0.2157], ["C", 0.1667, 0.6667, 0.2292], ["C", 0.3333, 0.0, 0.2292], ["C", 0.1667, 0.1667, 0.2292], ["C", 0.3333, 0.5, 0.2292], ["C", 0.5, 0.8333, 0.2292], ["C", 0.5, 0.3333, 0.2292], ["C", 0.6667, 0.6667, 0.2292], ["C", 0.8333, 0.0, 0.2292], ["C", 0.6667, 0.1667, 0.2292], ["C", 0.8333, 0.5, 0.2292], ["C", 0.0, 0.8333, 0.2292], ["C", 0.0, 0.3333, 0.2292], ["H", 0.1667, 0.6667, 0.2521], ["H", 0.3333, 0.0, 0.2521], ["H", 0.1667, 0.1667, 0.2521], ["H", 0.3333, 0.5, 0.2521], ["H", 0.5, 0.8333, 0.2521], ["H", 0.5, 0.3333, 0.2521], ["H", 0.6667, 0.6667, 0.2521], ["H", 0.8333, 0.0, 0.2521], ["H", 0.6667, 0.1667, 0.2521], ["H", 0.8333, 0.5, 0.2521], ["H", 0.0, 0.8333, 0.2521], ["H", 0.0, 0.3333, 0.2521], ["O", 0.3948, 0.3155, 0.866], ["Nb", 0.9782, 0.8066, 0.6935], ["Mg", 0.3224, 0.0256, 0.7154], ["Nb", 0.5028, 0.9432, 0.7709], ["O", 0.7215, 0.5917, 0.874], ["Nb", 0.5918, 0.7643, 0.836], ["O", 0.1766, 0.3628, 0.9653], ["O", 0.8392, 0.8482, 0.9144], ["O", 0.5115, 0.6619, 0.6653], ["O", 0.6581, 0.3933, 0.8197], ["O", 0.7613, 0.6229, 0.6821], ["O", 0.1799, 0.4037, 0.8621], ["O", 0.2405, 0.154, 0.7198], ["O", 0.8332, 0.1679, 0.6219], ["Nb", 0.2431, 0.5708, 0.7562], ["O", 0.0263, 0.196, 0.9134], ["O", 0.49, 0.0006, 0.6228], ["O", 0.4467, 0.1086, 0.6757], ["O", 0.9883, 0.0274, 0.6212], ["Nb", 0.1754, 0.228, 0.8906], ["O", 0.0948, 0.5807, 0.7446], ["O", 0.4805, 0.4762, 0.9657], ["O", 0.0796, 0.1046, 0.8586], ["O", 0.1777, 0.666, 0.8461], ["Mg", 0.1657, 1.0, 0.9433], ["O", 0.2178, 0.0864, 0.904], ["Nb", 0.3353, 0.4864, 0.6499], ["Nb", 0.5833, 0.4482, 0.8525], ["O", 0.5376, 0.5689, 0.8288], ["O", 0.6123, 0.2657, 0.8652], ["O", 0.5166, 0.1748, 0.9145], ["O", 0.3371, 0.1691, 0.9646], ["Mg", 0.3903, 0.1341, 0.8795], ["O", 0.3468, 0.3576, 0.9188], ["O", 0.8129, 0.6663, 0.6218], ["O", 0.1346, 0.9592, 0.6696], ["Nb", 0.498, 0.8536, 0.9365], ["Nb", 0.8731, 0.0546, 0.6515], ["O", 0.6617, 0.8529, 0.9639], ["O", 0.3217, 0.1405, 0.6214], ["O", 0.0147, 0.664, 0.6737], ["Nb", 0.3052, 0.0027, 0.6496], ["O", 0.1973, 0.5255, 0.6686], ["Mg", 0.9947, 0.3403, 0.9401], ["Mg", 0.1382, 0.6769, 0.9388], ["O", 0.4723, 0.7556, 0.8637], ["O", 0.3218, 0.8703, 0.7949], ["Nb", 0.2312, 0.8447, 0.83], ["O", 0.3345, 0.8065, 0.915], ["Nb", 0.6917, 0.1769, 0.895], ["O", 0.0152, 0.1762, 0.6772], ["O", 0.0796, 0.8941, 0.8238], ["O", 0.5086, 0.5174, 0.623], ["Nb", 0.9865, 0.0055, 0.825], ["Nb", 0.0988, 0.3953, 0.8264], ["Nb", 0.147, 0.6531, 0.6504], ["O", 0.8262, 0.667, 0.962], ["Nb", 0.3349, 0.5069, 0.9388], ["O", 0.8696, 0.8602, 0.7223], ["Mg", 0.2777, 0.6462, 0.8818], ["O", 0.1692, 0.8399, 0.964], ["O", 0.3455, 0.6738, 0.9657], ["O", 0.6602, 0.0037, 0.915], ["O", 0.4074, 0.7547, 0.7517], ["O", 0.6204, 0.1162, 0.7995], ["O", 0.49, 0.9787, 0.9651], ["O", 0.6679, 0.3236, 0.6234], ["O", 0.4548, 0.0345, 0.7449], ["O", 0.216, 0.5116, 0.7964], ["O", 0.1171, 0.8487, 0.719], ["Mg", 0.6464, 0.1683, 0.6471], ["O", 0.3122, 0.3517, 0.6767], ["O", 0.1881, 0.5152, 0.9176], ["O", 0.3606, 0.9853, 0.8528], ["O", 0.7414, 0.1343, 0.8581], ["O", 0.1739, 0.8238, 0.6212], ["O", 0.8487, 0.3226, 0.9092], ["O", 0.0065, 0.004, 0.9639], ["O", 0.6907, 0.9777, 0.7537], ["O", 0.9349, 0.9671, 0.7837], ["O", 0.9938, 0.1732, 0.7345], ["O", 0.9113, 0.374, 0.8236], ["O", 0.643, 0.476, 0.9209], ["Nb", 0.8228, 0.6746, 0.9199], ["Nb", 0.1677, 0.2615, 0.7084], ["O", 0.6721, 0.8388, 0.6224], ["O", 0.0224, 0.5225, 0.6213], ["O", 0.9984, 0.695, 0.9128], ["O", 0.4872, 0.6726, 0.9217], ["Nb", 0.6962, 0.6788, 0.6518], ["Mg", 0.5093, 0.8441, 0.6479], ["Mg", 0.8482, 0.004, 0.9404], ["O", 0.2021, 0.3583, 0.6214], ["O", 0.8455, 0.869, 0.6658], ["O", 0.643, 0.3244, 0.9663], ["O", 0.55, 0.8284, 0.8042], ["Nb", 0.8684, 0.9906, 0.7485], ["O", 0.8028, 0.8923, 0.8393], ["O", 0.2531, 0.4323, 0.7312], ["O", 0.0504, 0.2139, 0.8129], ["Nb", 0.7081, 0.2472, 0.8285], ["O", 0.6937, 0.0246, 0.6656], ["Nb", 0.5093, 0.3166, 0.9395], ["O", 0.3349, 0.6654, 0.6221], ["O", 0.3175, 0.8283, 0.6643], ["O", 0.0112, 0.5064, 0.9637], ["O", 0.8525, 0.1705, 0.9635]]}, "structure_after_r2scan": {"lattice_angstrom": [[9.228, 5.328, 0.0], [-9.228, 5.328, 0.0], [0.0, 0.0, 46.69]], "sites_fractional": [["Si", 0.0013, 0.5011, 0.5863], ["Si", 0.1657, 0.8298, 0.5861], ["Si", 0.9976, 0.0025, 0.5869], ["Si", 0.1712, 0.3355, 0.5866], ["Si", 0.3332, 0.6653, 0.5866], ["Si", 0.3318, 0.1629, 0.587], ["Si", 0.5011, 0.4999, 0.587], ["Si", 0.6681, 0.8339, 0.5871], ["Si", 0.4978, 0.0, 0.5873], ["Si", 0.6672, 0.3321, 0.5892], ["Si", 0.8307, 0.6654, 0.5868], ["Si", 0.8336, 0.1661, 0.5863], ["C", 0.1677, 0.6658, 0.5727], ["C", 0.332, 0.9979, 0.5732], ["C", 0.1672, 0.1668, 0.5738], ["C", 0.3359, 0.5012, 0.5731], ["C", 0.5002, 0.8337, 0.5743], ["C", 0.4996, 0.332, 0.5747], ["C", 0.6657, 0.6665, 0.5733], ["C", 0.8318, 0.9996, 0.5728], ["C", 0.666, 0.1657, 0.5739], ["C", 0.8331, 0.4996, 0.5741], ["C", 0.9994, 0.834, 0.5745], ["C", 0.0017, 0.3334, 0.5741], ["Si", 0.167, 0.6665, 0.5327], ["Si", 0.3333, 0.9996, 0.5329], ["Si", 0.1668, 0.1667, 0.5332], ["Si", 0.334, 0.5003, 0.5329], ["Si", 0.5002, 0.8336, 0.5334], ["Si", 0.5, 0.333, 0.5337], ["Si", 0.6662, 0.6665, 0.533], ["Si", 0.8326, 0.9996, 0.5328], ["Si", 0.6662, 0.1663, 0.5334], ["Si", 0.8329, 0.4996, 0.5334], ["Si", 0.9997, 0.8334, 0.5334], ["Si", 0.0003, 0.3332, 0.5332], ["C", 0.1667, 0.5, 0.5196], ["C", 0.3333, 0.8333, 0.5196], ["C", 0.1667, 1.0, 0.5196], ["C", 0.3333, 0.3333, 0.5196], ["C", 0.5, 0.6667, 0.5196], ["C", 0.5, 0.1667, 0.5196], ["C", 0.6667, 0.5, 0.5196], ["C", 0.8333, 0.8333, 0.5196], ["C", 0.6667, 1.0, 0.5196], ["C", 0.8333, 0.3333, 0.5196], ["C", 0.0, 0.6667, 0.5196], ["C", 0.0, 0.1667, 0.5196], ["Si", 0.1667, 0.5, 0.4791], ["Si", 0.3333, 0.8333, 0.4791], ["Si", 0.1667, 1.0, 0.4791], ["Si", 0.3333, 0.3333, 0.4791], ["Si", 0.5, 0.6667, 0.4791], ["Si", 0.5, 0.1667, 0.4791], ["Si", 0.6667, 0.5, 0.4791], ["Si", 0.8333, 0.8333, 0.4791], ["Si", 0.6667, 1.0, 0.4791], ["Si", 0.8333, 0.3333, 0.4791], ["Si", 0.0, 0.6667, 0.4791], ["Si", 0.0, 0.1667, 0.4791], ["C", 0.1667, 0.6667, 0.4656], ["C", 0.3333, 0.0, 0.4656], ["C", 0.1667, 0.1667, 0.4656], ["C", 0.3333, 0.5, 0.4656], ["C", 0.5, 0.8333, 0.4656], ["C", 0.5, 0.3333, 0.4656], ["C", 0.6667, 0.6667, 0.4656], ["C", 0.8333, 0.0, 0.4656], ["C", 0.6667, 0.1667, 0.4656], ["C", 0.8333, 0.5, 0.4656], ["C", 0.0, 0.8333, 0.4656], ["C", 0.0, 0.3333, 0.4656], ["Si", 0.1667, 0.6667, 0.4251], ["Si", 0.3333, 0.0, 0.4251], ["Si", 0.1667, 0.1667, 0.4251], ["Si", 0.3333, 0.5, 0.4251], ["Si", 0.5, 0.8333, 0.4251], ["Si", 0.5, 0.3333, 0.4251], ["Si", 0.6667, 0.6667, 0.4251], ["Si", 0.8333, 0.0, 0.4251], ["Si", 0.6667, 0.1667, 0.4251], ["Si", 0.8333, 0.5, 0.4251], ["Si", 0.0, 0.8333, 0.4251], ["Si", 0.0, 0.3333, 0.4251], ["C", 1.0, 0.5, 0.4118], ["C", 0.1667, 0.8333, 0.4118], ["C", 0.0, 0.0, 0.4118], ["C", 0.1667, 0.3333, 0.4118], ["C", 0.3333, 0.6667, 0.4118], ["C", 0.3333, 0.1667, 0.4118], ["C", 0.5, 0.5, 0.4118], ["C", 0.6667, 0.8333, 0.4118], ["C", 0.5, 1.0, 0.4118], ["C", 0.6667, 0.3333, 0.4118], ["C", 0.8333, 0.6667, 0.4118], ["C", 0.8333, 0.1667, 0.4118], ["Si", 1.0, 0.5, 0.3712], ["Si", 0.1667, 0.8333, 0.3712], ["Si", 0.0, 0.0, 0.3712], ["Si", 0.1667, 0.3333, 0.3712], ["Si", 0.3333, 0.6667, 0.3712], ["Si", 0.3333, 0.1667, 0.3712], ["Si", 0.5, 0.5, 0.3712], ["Si", 0.6667, 0.8333, 0.3712], ["Si", 0.5, 1.0, 0.3712], ["Si", 0.6667, 0.3333, 0.3712], ["Si", 0.8333, 0.6667, 0.3712], ["Si", 0.8333, 0.1667, 0.3712], ["C", 0.1667, 0.6667, 0.3577], ["C", 0.3333, 0.0, 0.3577], ["C", 0.1667, 0.1667, 0.3577], ["C", 0.3333, 0.5, 0.3577], ["C", 0.5, 0.8333, 0.3577], ["C", 0.5, 0.3333, 0.3577], ["C", 0.6667, 0.6667, 0.3577], ["C", 0.8333, 0.0, 0.3577], ["C", 0.6667, 0.1667, 0.3577], ["C", 0.8333, 0.5, 0.3577], ["C", 0.0, 0.8333, 0.3577], ["C", 0.0, 0.3333, 0.3577], ["H", 0.1667, 0.6667, 0.3348], ["H", 0.3333, 0.0, 0.3348], ["H", 0.1667, 0.1667, 0.3348], ["H", 0.3333, 0.5, 0.3348], ["H", 0.5, 0.8333, 0.3348], ["H", 0.5, 0.3333, 0.3348], ["H", 0.6667, 0.6667, 0.3348], ["H", 0.8333, 0.0, 0.3348], ["H", 0.6667, 0.1667, 0.3348], ["H", 0.8333, 0.5, 0.3348], ["H", 0.0, 0.8333, 0.3348], ["H", 0.0, 0.3333, 0.3348], ["Si", 0.0005, 0.4995, 0.9989], ["Si", 0.1659, 0.8325, 0.9997], ["Si", 0.9996, 0.9994, 0.9995], ["Si", 0.1664, 0.3361, 0.0004], ["Si", 0.3339, 0.6672, 0.0013], ["Si", 0.3347, 0.168, 0.0002], ["Si", 0.4976, 0.4971, 0.0006], ["Si", 0.6655, 0.8356, 0.9994], ["Si", 0.4974, 0.9966, 0.0004], ["Si", 0.6649, 0.3328, 0.0009], ["Si", 0.8331, 0.6672, 0.0003], ["Si", 0.8361, 0.1661, 0.9985], ["C", 0.1664, 0.6665, 0.0132], ["C", 0.3327, 0.0003, 0.0132], ["C", 0.1672, 0.168, 0.0127], ["C", 0.3338, 0.5005, 0.014], ["C", 0.4997, 0.8329, 0.0142], ["C", 0.4995, 0.333, 0.0142], ["C", 0.6649, 0.6667, 0.0124], ["C", 0.8333, 0.9994, 0.0131], ["C", 0.6669, 0.1655, 0.0121], ["C", 0.8332, 0.4996, 0.0128], ["C", 0.9998, 0.833, 0.0135], ["C", 0.9992, 0.3333, 0.0133], ["Si", 0.1663, 0.6665, 0.0537], ["Si", 0.333, 0.9999, 0.0538], ["Si", 0.1665, 0.1668, 0.0536], ["Si", 0.3333, 0.5, 0.0542], ["Si", 0.5001, 0.8332, 0.0542], ["Si", 0.4996, 0.3331, 0.0543], ["Si", 0.6662, 0.6669, 0.0535], ["Si", 0.8333, 0.9998, 0.0535], ["Si", 0.6669, 0.1663, 0.0534], ["Si", 0.8336, 0.4998, 0.0536], ["Si", 0.9999, 0.8332, 0.0538], ["Si", 0.9996, 0.3331, 0.0536], ["C", 0.1667, 0.5, 0.0673], ["C", 0.3333, 0.8333, 0.0673], ["C", 0.1667, 1.0, 0.0673], ["C", 0.3333, 0.3333, 0.0673], ["C", 0.5, 0.6667, 0.0673], ["C", 0.5, 0.1667, 0.0673], ["C", 0.6667, 0.5, 0.0673], ["C", 0.8333, 0.8333, 0.0673], ["C", 0.6667, 1.0, 0.0673], ["C", 0.8333, 0.3333, 0.0673], ["C", 0.0, 0.6667, 0.0673], ["C", 0.0, 0.1667, 0.0673], ["Si", 0.1667, 0.5, 0.1079], ["Si", 0.3333, 0.8333, 0.1079], ["Si", 0.1667, 1.0, 0.1079], ["Si", 0.3333, 0.3333, 0.1079], ["Si", 0.5, 0.6667, 0.1079], ["Si", 0.5, 0.1667, 0.1079], ["Si", 0.6667, 0.5, 0.1079], ["Si", 0.8333, 0.8333, 0.1079], ["Si", 0.6667, 1.0, 0.1079], ["Si", 0.8333, 0.3333, 0.1079], ["Si", 0.0, 0.6667, 0.1079], ["Si", 0.0, 0.1667, 0.1079], ["C", 0.1667, 0.6667, 0.1214], ["C", 0.3333, 0.0, 0.1214], ["C", 0.1667, 0.1667, 0.1214], ["C", 0.3333, 0.5, 0.1214], ["C", 0.5, 0.8333, 0.1214], ["C", 0.5, 0.3333, 0.1214], ["C", 0.6667, 0.6667, 0.1214], ["C", 0.8333, 0.0, 0.1214], ["C", 0.6667, 0.1667, 0.1214], ["C", 0.8333, 0.5, 0.1214], ["C", 0.0, 0.8333, 0.1214], ["C", 0.0, 0.3333, 0.1214], ["Si", 0.1667, 0.6667, 0.1618], ["Si", 0.3333, 0.0, 0.1618], ["Si", 0.1667, 0.1667, 0.1618], ["Si", 0.3333, 0.5, 0.1618], ["Si", 0.5, 0.8333, 0.1618], ["Si", 0.5, 0.3333, 0.1618], ["Si", 0.6667, 0.6667, 0.1618], ["Si", 0.8333, 0.0, 0.1618], ["Si", 0.6667, 0.1667, 0.1618], ["Si", 0.8333, 0.5, 0.1618], ["Si", 0.0, 0.8333, 0.1618], ["Si", 0.0, 0.3333, 0.1618], ["C", 1.0, 0.5, 0.1751], ["C", 0.1667, 0.8333, 0.1751], ["C", 0.0, 0.0, 0.1751], ["C", 0.1667, 0.3333, 0.1751], ["C", 0.3333, 0.6667, 0.1751], ["C", 0.3333, 0.1667, 0.1751], ["C", 0.5, 0.5, 0.1751], ["C", 0.6667, 0.8333, 0.1751], ["C", 0.5, 1.0, 0.1751], ["C", 0.6667, 0.3333, 0.1751], ["C", 0.8333, 0.6667, 0.1751], ["C", 0.8333, 0.1667, 0.1751], ["Si", 1.0, 0.5, 0.2157], ["Si", 0.1667, 0.8333, 0.2157], ["Si", 0.0, 0.0, 0.2157], ["Si", 0.1667, 0.3333, 0.2157], ["Si", 0.3333, 0.6667, 0.2157], ["Si", 0.3333, 0.1667, 0.2157], ["Si", 0.5, 0.5, 0.2157], ["Si", 0.6667, 0.8333, 0.2157], ["Si", 0.5, 1.0, 0.2157], ["Si", 0.6667, 0.3333, 0.2157], ["Si", 0.8333, 0.6667, 0.2157], ["Si", 0.8333, 0.1667, 0.2157], ["C", 0.1667, 0.6667, 0.2292], ["C", 0.3333, 0.0, 0.2292], ["C", 0.1667, 0.1667, 0.2292], ["C", 0.3333, 0.5, 0.2292], ["C", 0.5, 0.8333, 0.2292], ["C", 0.5, 0.3333, 0.2292], ["C", 0.6667, 0.6667, 0.2292], ["C", 0.8333, 0.0, 0.2292], ["C", 0.6667, 0.1667, 0.2292], ["C", 0.8333, 0.5, 0.2292], ["C", 0.0, 0.8333, 0.2292], ["C", 0.0, 0.3333, 0.2292], ["H", 0.1667, 0.6667, 0.2521], ["H", 0.3333, 0.0, 0.2521], ["H", 0.1667, 0.1667, 0.2521], ["H", 0.3333, 0.5, 0.2521], ["H", 0.5, 0.8333, 0.2521], ["H", 0.5, 0.3333, 0.2521], ["H", 0.6667, 0.6667, 0.2521], ["H", 0.8333, 0.0, 0.2521], ["H", 0.6667, 0.1667, 0.2521], ["H", 0.8333, 0.5, 0.2521], ["H", 0.0, 0.8333, 0.2521], ["H", 0.0, 0.3333, 0.2521], ["O", 0.3441, 0.247, 0.8622], ["Nb", 0.9748, 0.7924, 0.6927], ["Mg", 0.3175, 0.0112, 0.7184], ["Nb", 0.4888, 0.8982, 0.7725], ["O", 0.6336, 0.5526, 0.8584], ["Nb", 0.5551, 0.6805, 0.8342], ["O", 0.1758, 0.3593, 0.9652], ["O", 0.8334, 0.8355, 0.9158], ["O", 0.5053, 0.6537, 0.6652], ["O", 0.6075, 0.3234, 0.8138], ["O", 0.7501, 0.6052, 0.6806], ["O", 0.148, 0.3526, 0.8629], ["O", 0.235, 0.1412, 0.7211], ["O", 0.8319, 0.1617, 0.6217], ["Nb", 0.2124, 0.536, 0.7584], ["O", 0.0172, 0.1798, 0.9151], ["O", 0.4888, 0.9991, 0.6232], ["O", 0.4207, 0.0945, 0.6796], ["O", 0.9844, 0.0181, 0.6213], ["Nb", 0.1499, 0.1901, 0.8895], ["O", 0.0659, 0.5562, 0.7518], ["O", 0.4796, 0.4754, 0.9651], ["O", 0.0342, 0.0515, 0.8615], ["O", 0.1467, 0.6191, 0.8472], ["Mg", 0.168, 0.9995, 0.9456], ["O", 0.2038, 0.0616, 0.9057], ["Nb", 0.3304, 0.479, 0.6501], ["Nb", 0.5129, 0.3796, 0.842], ["O", 0.4453, 0.4787, 0.8193], ["O", 0.5847, 0.225, 0.8629], ["O", 0.5122, 0.1741, 0.9144], ["O", 0.3424, 0.1717, 0.9644], ["Mg", 0.3685, 0.0914, 0.8811], ["O", 0.3424, 0.3472, 0.9172], ["O", 0.8135, 0.6636, 0.6218], ["O", 0.1207, 0.9445, 0.6683], ["Nb", 0.4953, 0.8462, 0.9374], ["Nb", 0.8652, 0.0381, 0.6508], ["O", 0.659, 0.8482, 0.9643], ["O", 0.3217, 0.1389, 0.6222], ["O", 0.0089, 0.6478, 0.6743], ["Nb", 0.3019, 0.9988, 0.6502], ["O", 0.1943, 0.521, 0.6683], ["Mg", 0.9893, 0.3346, 0.9401], ["Mg", 0.1389, 0.6718, 0.94], ["O", 0.4431, 0.6938, 0.8608], ["O", 0.3109, 0.8293, 0.7986], ["Nb", 0.2023, 0.7986, 0.8312], ["O", 0.3327, 0.8027, 0.9155], ["Nb", 0.6858, 0.1682, 0.8949], ["O", 0.006, 0.1606, 0.6769], ["O", 0.0545, 0.8526, 0.8253], ["O", 0.5037, 0.5102, 0.623], ["Nb", 0.9527, 0.9568, 0.8261], ["Nb", 0.0686, 0.3552, 0.8277], ["Nb", 0.1445, 0.6479, 0.6497], ["O", 0.8291, 0.6657, 0.9652], ["Nb", 0.3292, 0.4954, 0.9377], ["O", 0.8571, 0.8252, 0.7231], ["Mg", 0.2678, 0.6446, 0.8831], ["O", 0.1664, 0.8351, 0.9648], ["O", 0.3417, 0.6681, 0.9655], ["O", 0.654, 0.9973, 0.9153], ["O", 0.3814, 0.7142, 0.7528], ["O", 0.6082, 0.0601, 0.8022], ["O", 0.4868, 0.9732, 0.9653], ["O", 0.668, 0.3233, 0.6232], ["O", 0.4368, 0.9964, 0.7489], ["O", 0.1894, 0.4644, 0.7974], ["O", 0.113, 0.8375, 0.7185], ["Mg", 0.6635, 0.1662, 0.6431], ["O", 0.3039, 0.3436, 0.6775], ["O", 0.1816, 0.5088, 0.9177], ["O", 0.3224, 0.9248, 0.8574], ["O", 0.7459, 0.125, 0.8595], ["O", 0.1708, 0.8181, 0.6214], ["O", 0.8401, 0.3159, 0.9093], ["O", 0.0042, 0.9986, 0.9647], ["O", 0.6721, 0.9373, 0.7538], ["O", 0.9214, 0.9379, 0.7842], ["O", 0.9769, 0.1347, 0.734], ["O", 0.8879, 0.3499, 0.8228], ["O", 0.6474, 0.4817, 0.9175], ["Nb", 0.8253, 0.6694, 0.9251], ["Nb", 0.155, 0.2392, 0.7077], ["O", 0.6722, 0.8363, 0.6227], ["O", 0.0195, 0.5165, 0.6212], ["O", 0.9928, 0.681, 0.914], ["O", 0.4826, 0.6654, 0.9221], ["Nb", 0.6889, 0.6664, 0.6511], ["Mg", 0.5045, 0.8379, 0.6475], ["Mg", 0.8481, 1.0, 0.9409], ["O", 0.1979, 0.3529, 0.6216], ["O", 0.8366, 0.8561, 0.6668], ["O", 0.6433, 0.3313, 0.9655], ["O", 0.5348, 0.7686, 0.803], ["Nb", 0.8533, 0.9555, 0.7485], ["O", 0.7694, 0.8337, 0.8373], ["O", 0.2143, 0.4048, 0.7307], ["O", 0.0096, 0.1697, 0.8164], ["Nb", 0.6886, 0.2086, 0.8278], ["O", 0.6893, 0.0168, 0.6651], ["Nb", 0.5106, 0.3208, 0.9381], ["O", 0.3323, 0.6611, 0.6223], ["O", 0.3149, 0.823, 0.6642], ["O", 0.0075, 0.501, 0.9641], ["O", 0.8505, 0.1663, 0.9639]]}, "definitions": "The barrier for holes is the channel's valence edge less the insulator's, and that for electrons is the insulator's conduction edge less the channel's. By our own rule, the glass's valence edge passes over one filled level for every 20 anions, which in oxides usually puts it 0.2 to 0.7 eV under the highest, and with nitrogen can put it further. Its conduction edge passes over up to as many empty levels that are spread over fewer than ten atoms.", "run_times": ["r²SCAN and HSE06 on the channel's crystal (8 atoms): 8 s on 16 vCPUs (Intel Xeon).", "melt, quench and vibrations of the glass with PET-MAD, 6 runs (104 atoms): 2,151 to 2,569 s each on 4 vCPUs (AMD EPYC).", "r²SCAN relaxation of the glass in the DFT code, 6 runs (104 atoms): 253 to 961 s each on 16 vCPUs (AMD EPYC, Intel Xeon).", "levels of the glass in the DFT code, once with HSE06 and twice with dielectric-dependent PBE0, 6 runs (104 atoms): 271 to 392 s each on 16 vCPUs (AMD EPYC).", "melt and quench of the insulator on the channel with PET-MAD, 10 runs (275 atoms): 616 to 1,737 s each on 16 vCPUs (AMD EPYC, Intel Xeon).", "r²SCAN relaxation of the stack in the DFT code, 10 runs (371 atoms): 213 to 599 s each on 16 vCPUs (AMD EPYC, Intel Xeon)."]}